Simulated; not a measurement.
{"formula": "Y3Ga4Al4", "space_group": "Immm", "property": "relaxed structure and formation energy", "method": {"name": "r²SCAN", "program": "dft", "known_error": "On alloys and other crystals with few anions or none in our tests, it missed measured formation enthalpies by 0.05 eV per atom and volumes by 1.5% on average. Its competing phases and elements may have used any of our builds. Put on one zero, their energies agreed within 0.13 meV per atom in nine of ten, but about one magnetic run in fifty ended in another state."}, "notes": ["A learned potential took the relaxation's first steps, and DFT finished it. No distortion of lower symmetry was looked for, except any that an order of spins or orbitals brings, so the crystal may be unstable against one.", "The hull is built from a list of measured and predicted phases of these elements, in the same method. Most of those were relaxed by a learned potential and then loosely by DFT, which in a few left the potential's cell as it was.", "In our tests the cohesive energies of 22 transition metals missed by 0.4 eV per atom on average, and a compound carries its elements' errors in proportion.", "The states at the Fermi level are averaged over about 0.1 eV.", "A label such as Y1 counts that element's sites, in the structure's order.", "The formation energy is relative to hcp Y (ferromagnetic in r²SCAN, unlike the real metal; the moments lower that metal by about 40 meV per Y atom), α-Ga and fcc Al.", "Our list of phases has no other structure of this formula, so none was compared."], "structure": {"cell": {"a": 4.2, "b": 7.081, "c": 14.69}, "sites": [["Y", "2a", 0, 0, 0], ["Y", "4j", 0.5, 0, 0.3736], ["Ga", "4h", 0, 0.1773, 0.5], ["Ga", "4i", 0, 0, 0.2197], ["Al", "8l", 0, 0.3161, 0.3436]], "relaxed_in": "r²SCAN", "before_relaxation": {"source": "a calculated one from the Alexandria database", "space_group": "Immm", "cell": {"a": 4.224, "b": 7.159, "c": 14.695}, "sites": [["Y", "2a", 0, 0, 0], ["Y", "4j", 0.5, 0, 0.3744], ["Ga", "4h", 0, 0.18, 0.5], ["Ga", "4i", 0, 0, 0.2207], ["Al", "8l", 0, 0.3145, 0.3411]]}}, "values": {"formation_energy_eV_per_atom": -0.507, "energy_above_hull_meV_per_atom": 85, "cohesive_energy_eV_per_atom": 3.97, "band_gap_eV": 0.0, "states_at_fermi_level_per_eV_per_atom": 0.38, "unenhanced_sommerfeld_coefficient_mJ_per_K2_per_mol_of_atoms": 0.89, "density_g_per_cm3": 4.97, "volume_Å3_per_atom": 19.86, "magnetic_order": "none", "dimensions_of_bonding": 3, "is_polar": false, "nearest_neighbours_Å": {"Ga–Al": 2.5, "Y–Ga": 3.07}, "neighbours": {"Y1": "6 Ga (4 at 3.10 and 2 at 3.23 Å) and 8 Al at 3.37 Å", "Y2": "6 Ga (4 at 3.07 and 2 at 3.09 Å) and 6 Al (4 at 3.10 and 2 at 3.45 Å)", "Ga1": "2 Al at 2.50 Å, 1 Ga at 2.51 Å and 6 Y (4 at 3.07 and 2 at 3.10 Å)", "Ga2": "6 Al (4 at 2.64 and 2 at 2.89 Å) and 3 Y (2 at 3.09 and 1 at 3.23 Å)", "Al": "4 Ga (1 at 2.50, 2 at 2.64 and 1 at 2.89 Å), 1 Al at 2.60 Å and 5 Y (2 at 3.10, 2 at 3.37 and 1 at 3.45 Å)"}, "shortest_distances_of_other_pairs_Å": {"Y–Y": 3.71}, "lowest_mixture_of_other_formulas": [{"formula": "YGa2", "space_group": "P6/mmm", "share_of_atoms": 0.545, "formation_energy_eV_per_atom": -0.773, "structure_is_from": "the Materials Project"}, {"formula": "YAl3", "space_group": "P6_3/mmc", "share_of_atoms": 0.364, "formation_energy_eV_per_atom": -0.468, "structure_is_from": "the Materials Project"}, {"formula": "Al", "share_of_atoms": 0.091}], "energy_above_that_mixture_meV_per_atom": 85}, "notes_on_the_results": {"notes": ["No lower state came from starting with parallel or opposed spins."]}, "run_times": {"relaxation_and_ground_state": ["The learned potential PET-MAD, first guess at the structure, which DFT may not use (11 atoms): 10 s on 4 vCPUs (AMD EPYC).", "r²SCAN single point, 8 runs (11 atoms): from 13 s (240 k-points, light settings) to 34 s (160 k-points, spin-polarised, light settings) on 4 vCPUs (Intel Xeon), summing to 3.0 min.", "r²SCAN single point, 3 runs (22 atoms, spin-polarised, light settings): from 7 s (80 k-points) to 11 s (120 k-points) on 16 vCPUs (AMD EPYC), summing to 28 s.", "r²SCAN relaxation, 2 runs (11 atoms): 16 s (192 k-points, 10 steps) and 17 s (432 k-points, 5 steps) on 16 vCPUs (Intel Xeon).", "r²SCAN single point with band energies (11 atoms, 240 k-points, bands at 171 k-points): 13 s on 16 vCPUs (Intel Xeon).", "Together these used 32 vCPU-minutes."]}}